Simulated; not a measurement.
{"formula": "SrSn4", "space_group": "Cmcm", "property": "surface energy and work function", "of": {"face": "(0 0 1)", "termination": "half a plane of Sn, with Sn at 0.34 Å and SrSn at 1.79 Å beneath it as cut"}, "method": {"name": "r²SCAN on a slab", "program": "dft", "known_error": "In our r²SCAN tests, work functions were 0.2 eV too low on average and up to 0.7 (37 faces of 16 crystals), and five elements' mean surface energies within 21% of measurement; compounds' are untested."}, "notes": ["The surface stress is rough: in our test on one face of a metal, it went from 0.8 to 1.9 N/m with the mesh and the thickness.", "The cut leaves half of one plane on each side, and a face that ends in a whole plane can have very different values.", "The cut breaks 19.7 Sr–Sn (3.46 to 3.60 Å) and 14.8 Sn–Sn (3.07 to 3.58 Å) bonds per nm², for the two new faces together.", "The slab is bare and stoichiometric. A learned potential (PET-OMat) chose its cut and starting positions, from which r²SCAN relaxed it. A reconstruction may have been missed, and no other thickness was tried.", "The values leave out spin–orbit coupling.", "The remaining notes are on the crystal's structure and ground state.", "r²SCAN puts grey tin, the reference for Sn, about 0.1 eV per atom too far below white tin, the metal (against the real difference in Mehl et al., arXiv:2010.07168). So a metal's formation energy can be about 0.1 eV too high for each Sn atom, as our fit to measured intermetallics also finds, with a wide scatter. That changes its energy above the hull only where elemental Sn is a competing phase."], "values": {"surface_energy_J_per_m2": 0.5, "work_function_eV": 3.92, "tensile_surface_stress_averaged_over_directions_N_per_m": 0.7, "outer_atoms_move_out_from_slab_middle_A": {"Sn": -0.54}}, "structure": {"cell": {"a": 4.616, "b": 17.553, "c": 7.158}, "sites": [["Sr", "4c", 0, 0.3877, 0.25], ["Sn", "4a", 0, 0, 0], ["Sn", "4c", 0, 0.5893, 0.25], ["Sn", "8f", 0, 0.1957, 0.0472]], "relaxed_in": "r²SCAN", "starting_structure": "a measured one from the Crystallography Open Database", "slab": {"atoms": 40, "thickness_A": 14.3, "surface_cell": {"a": 9.07, "b": 9.23, "gamma": 75.3}}}, "ground_state": {"method": "r²SCAN", "program": "dft", "energy_above_hull_meV_per_atom": 69, "magnetic_order": "none"}, "notes_on_the_results": {"notes": ["Another cut of this face gives 0.52 J/m², as the mean of its two sides."]}, "run_times": {"this_property": ["The learned potential PET-OMat, first guess at the structure, which DFT may not use (10 atoms): 13 s on 4 vCPUs (AMD EPYC).", "The learned potential PET-OMat, screening and relaxations of candidate slabs, 3 runs (at most 112 atoms): from 29 s (1 face) to 6.3 min (14 faces) on 16 vCPUs (AMD EPYC), summing to 8.0 min.", "r²SCAN relaxation in a fixed cell, 5 runs (cell with vacuum): from 34 s (20 atoms, 48 k-points, 5 steps) to 2.8 min (40 atoms, 18 k-points, 12 steps) on 16 vCPUs (AMD EPYC), summing to 8.0 min.", "r²SCAN single point, 10 runs: from 26 s (10 atoms, 720 k-points) to 2.1 min (40 atoms, 36 k-points, cell with vacuum) on 16 vCPUs (AMD EPYC), summing to 9.6 min.", "Together these used 6.8 vCPU-hours.", "These runs were for 5 cuts of its faces together."]}}